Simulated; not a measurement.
{"step": "NH3* + Br* → NH2* + HBr*", "face": "TiSi(210)", "about": "Part of a network of reactions for the thermal atomic layer deposition of TiSi on itself. The slab was cut from the crystal at rev-vdW-DF2's lattice (a = 6.520, b = 3.632, c = 4.994 Å), and is 8.2 Å thick, with its lowest 56% of atoms held and Si outermost. In rev-vdW-DF2 it had the lowest surface energy of 38 endings of 9 low-index faces that aren't polar, each in its smallest cell, at chemical potentials midway between those of the film's equilibria with its two neighbouring solids. In rev-vdW-DF2's tests of this slab with Cl, CO and an adatom, a finer k-mesh than the energies' moved an energy of adsorption by up to 0.005 eV (0.3%), a wider cell (where the site was the same) by 0.006 eV (0.4%), and more held layers by 0.03 eV (1.6%), where the percentages are of those energies' mean size.", "method": "Plane-wave PAW DFT in our DFT code. rev-vdW-DF2 made the structures and vibrations, from starts that learned potentials proposed, and r²SCAN+rVV10, optB88-vdW and RPBE are single points on those structures. optB88-vdW is close kin to rev-vdW-DF2, so their agreement shows little, and RPBE has no dispersion, so it binds large fragments too weakly. A star marks what is adsorbed. Each fragment is alone in its cell on a clean face, where a film that grows is crowded and rough. Energies are electronic, with no zero-point energy unless they say so. The slab is Ti32Si32, with its lowest 36 atoms held, in a cell of 0.97 nm² by 25 Å, with a dipole correction. Its k-mesh is 2×2 shifted for structures and 3×3 shifted for energies, which are extrapolated from a Gaussian smearing of 0.2 eV. Each energy had a search for lower electronic states. rev-vdW-DF2's also tested for a magnet, and the other methods have spin only where it found one. Wavenumbers are with the slab held still, so by the reduced mass the stretch of a bond to one of its atoms is too low, by up to about half where that atom is much the lighter. Reactants and products are each at their lowest found, and apart, from runs that aren't among those timed here. Atoms count as bonded within 1.22 times the sum of their covalent radii plus 0.1 Å, and hollows of different stacking aren't told apart.", "search": "The learned potential PET-MAD began 18 scans and 40 guesses with the bonds half made, and refined the lowest, which it also tried at 24 other places. Another learned potential climbed from 32 copies of the lowest tops. DFT tried 3 of the lowest paths, and a lower one may exist. Moves between sites and conformers are taken to be faster than the step. One calculator jumped between all these structures, which is the likely cause of any warning on its trajectory's energy.", "known_errors": ["Against 15 barriers of small molecules on Ru, Rh, Ir and NiAl, derived from measurements (three are those of functionals that match molecular beams, one of them RPBE), the mean absolute error was 0.41 eV (46% of the mean size) in rev-vdW-DF2, 0.50 (55%) in r²SCAN+rVV10, 0.35 (39%) in optB88-vdW and 0.16 (18%) in RPBE. On average rev-vdW-DF2 put the 7 from the gas 0.56 eV (77%) too low, the 5 splittings on the surface 0.29 eV (31%) too low and the 3 recombinations 0.28 eV (22%) too high. In rev-vdW-DF2, 29 differences between them of over 0.2 eV (0.87 on average) were 58% off, and 86% had the right sign. So rev-vdW-DF2 missed our pass mark (0.2 eV and 25%, with differences under 50% off and 85% right in sign). RPBE met it. Trends between faces are barely tested. No measured case had a halogen, a precursor or a large ligand, or was on Mo or a silicide.", "A random 162 steps were searched again on PET-MAD alone, about three times as hard and from another seed. In rev-vdW-DF2 its top was over 0.1 eV lower (about 14% of a typical barrier) in 24, and that much higher in 11. Only 10 of the lower ones were converged saddles that lead to the products, and those were at most 0.5 eV lower.", "As a test of the program alone, VASP made r²SCAN+rVV10 single points on the same structures for 1099 steps of smaller fragments without spin. Its barriers differed from our DFT code's by a mean 0.004 eV (0.6% of their mean size), and by at most 0.03."], "outcome": "The top is a saddle that was converged on DFT's forces, with a negative curvature along its mode. DFT relaxations from its two sides gave the structures before and after it. Those could stop at 0.05 eV/Å, so either may be a shelf and no true minimum.", "top_above_the_reactants_eV": {"rev-vdW-DF2": 1.79, "r²SCAN+rVV10": 1.9, "optB88-vdW": 1.86, "RPBE": 1.9, "range": "0.11 eV, 6% of their mean size (0.11 eV without RPBE)"}, "reaction_energy_eV": {"rev-vdW-DF2": 1.49, "r²SCAN+rVV10": 1.58, "optB88-vdW": 1.55, "RPBE": 1.58, "range": "0.09 eV, 6% of their mean size (0.09 eV without RPBE)", "signs": "agree"}, "rates": {"about": "By transition-state theory, at kT/h over the highest in free energy of the top and the two sides, with no tunnelling, diffusion or count of equivalent paths. Where two fragments meet, a constant is per site, and is to be multiplied by both coverages. The adsorbate's atoms vibrate harmonically on a rigid slab, with imaginary modes and those under 50 cm⁻¹ raised to that, which understates the entropy of what is loosely bound.", "°C": [200, 300, 400], "forward": {"rev-vdW-DF2_zero_point_change_to_the_top_eV": -0.17, "rev-vdW-DF2_prefactor_over_the_top_at_300_°C_per_s": "5.4e+11", "log10_rate_constant_per_s": {"rev-vdW-DF2": [-5.5, -2.5, -0.4], "r²SCAN+rVV10": [-6.7, -3.5, -1.2], "optB88-vdW": [-6.3, -3.1, -0.9], "RPBE": [-6.7, -3.5, -1.3], "range": [1.2, 1.0, 0.9], "range_without_RPBE": [1.2, 1.0, 0.8]}}, "backward": {"rev-vdW-DF2_zero_point_change_to_the_top_eV": -0.04, "rev-vdW-DF2_prefactor_over_the_top_at_300_°C_per_s": "2.1e+12", "log10_rate_constant_per_s": {"rev-vdW-DF2": [9.6, 10.1, 10.4], "r²SCAN+rVV10": [9.4, 9.9, 10.3], "optB88-vdW": [9.5, 10.0, 10.3], "RPBE": [9.4, 9.9, 10.2], "range": [0.2, 0.2, 0.2], "range_without_RPBE": [0.2, 0.2, 0.1]}}}, "in_rev-vdW-DF2": {"apart": {"NH3*": "N to 1 Ti", "Br*": "Br to 1 Ti", "HBr*": "Br to 1 Ti", "NH2*": "N to 1 Si and 1 Ti"}, "along_the_path": {"before": {"eV_against_the_top_on_the_structures_mesh": -1.03, "parting_N1–H3_Å": 1.04, "forming_H3–Br5_Å": 2.33, "bonded": "N to 1 Si; Br to 1 Ti"}, "top": {"eV_against_the_top_on_the_structures_mesh": 0.0, "parting_N1–H3_Å": 1.67, "forming_H3–Br5_Å": 1.56, "bonded": "N to 1 Si and 1 Ti; Br to 1 Ti"}, "after": {"eV_against_the_top_on_the_structures_mesh": -0.29, "parting_N1–H3_Å": 3.54, "forming_H3–Br5_Å": 1.46, "bonded": "N to 1 Si and 1 Ti; Br to 1 Ti"}}, "at_the_top": {"bonds_to_the_slab_Å": {"N1–Si(s)": [1.9], "N1–Ti(s)": [2.48], "Br5–Ti(s)": [2.76]}, "own_bonds_Å": {"N1–H2": 1.03, "N1–H4": 1.03, "H3–Br5": 1.56}, "bader_charge_e": -0.74, "bader_charges_e": {"N1": -1.41, "H2": 0.38, "H3": 0.26, "H4": 0.38, "Br5": -0.35}, "work_function_eV": {"clean": 4.59, "with_it": 4.07}, "d_band_centre_of_the_bonded_atoms_when_clean_eV": 0.99, "largest_move_of_a_slab_atom_Å": 0.15, "wavenumbers_cm-1": "350i 35 71 109 157 416 496 588 682 783 924 1339 1472 3313 3426", "structure_Å": "N1 0.00 0.00 1.55; H2 0.45 -0.84 1.93; H3 -1.45 -0.44 2.26; H4 0.25 0.84 2.08; Br5 -2.88 -1.01 2.46; Ti(s) 1.59 0.09 -0.36; Si(s) -1.02 0.01 -0.05; Ti(s) -3.30 -1.05 -0.27"}}, "run_times": ["a search for a fragment's poses with the learned potential PET-MAD (68 atoms): 109 s on 16 vCPUs (Intel Xeon).", "a search for a step's saddles with the learned potential PET-MAD (69 atoms): 1,485 s on 16 vCPUs (AMD EPYC).", "rev-vdW-DF2 search for a saddle and its ends in our DFT code, with the learned potential PET-MAD choosing the steps (69 atoms): 441 s on 16 vCPUs (AMD EPYC).", "rev-vdW-DF2 relaxation of a slab in our DFT code (64 atoms): 52 s on 16 vCPUs (Intel Xeon).", "rev-vdW-DF2 single point on a slab in our DFT code, with a search for lower electronic states, 3 runs (64 to 69 atoms): 60 to 227 s each on 16 vCPUs (AMD EPYC, Intel Xeon).", "r²SCAN+rVV10 single point on a slab in our DFT code, with a search for lower electronic states, 2 runs (64 to 69 atoms): 89 to 346 s each on 16 vCPUs (AMD EPYC, Intel Xeon).", "optB88-vdW single point on a slab in our DFT code, with a search for lower electronic states, 2 runs (64 to 69 atoms): 72 to 89 s each on 16 vCPUs (Intel Xeon).", "RPBE single point on a slab in our DFT code, with a search for lower electronic states, 2 runs (64 to 69 atoms): 26 to 32 s each on 16 vCPUs (AMD EPYC, Intel Xeon).", "searches for saddles and their ends with a learned potential, and not DFT (69 atoms): 36 s on one shared H100.", "rev-vdW-DF2 force constants of an adsorbate by finite differences in our DFT code (69 atoms): 526 s on 16 vCPUs (Intel Xeon)."]}